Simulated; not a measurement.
{"formula": "Sc3HfP4", "space_group": "Cmmm", "property": "orbital make-up of the electronic states", "method": {"name": "r²SCAN, with Löwdin's projections of the states", "program": "our DFT code", "known_error": "In our tests on 61 crystals, our DFT code and VASP agreed within 0.05 eV on a centre and 1 point on a share nine times in ten, but another choice of orbitals often changes a share by 10 to 60% of itself, and typically moves a centre by 0.1 eV, or by 0.3 for an early metal's d and 0.7 for a metal's p."}, "notes": ["Our DFT code projects the states on free atoms' orbitals, made orthogonal by Löwdin's method, and our own script averages over energy, so counts and shares are approximate.", "A shell's centre is the mean energy of the middle 80% of its filled states, over all its element's atoms, and its marks are the means around their 10% and 90% points. Its count includes its share of the bonds, so a formally empty shell has one too.", "Energies are from the Fermi level, and states are counted down to −17 eV. A shell may have gaps between its marks, so its centre is a mean and needn't be a level. Weight in a distant band can pull a mark far out, and the centre too.", "Densities of states are of both spins, and are converged to about 5%, except beside narrow peaks and in dips. Those at the Fermi level are averaged over about 0.1 eV, so beside a steep edge they take in its tail.", "The rest of the states lies in shells that aren't named, such as most elements' outer s, or in no orbital, as between the atoms. Most metals' empty p shells aren't projected on, so their neighbours' counts and shares take in part of that weight.", "The d shell of Sc is wide enough to take in part of the neighbours' states, so its weight in the filled states and at the Fermi level can be too high.", "These states are calculated without spin–orbit coupling, which would split Hf 5d."], "values": {"filled_shells": {"Sc 3d": {"electrons_per_atom": 1.8, "centre_eV": null, "lower_mark_eV": null, "upper_mark_eV": -1.2}, "Hf 5d": {"electrons_per_atom": 2.9, "centre_eV": null, "lower_mark_eV": null, "upper_mark_eV": -1.4}, "P 3p": {"electrons_per_atom": 4.0, "centre_eV": -3.43, "lower_mark_eV": -5.1, "upper_mark_eV": -2.0}}, "states_at_the_fermi_level_per_eV_per_atom": 0.2, "mean_states_per_eV_per_atom_in_ranges_from_the_fermi_level": {"−1.5 to 0 eV": 0.13, "−0.3 to 0 eV": 0.18, "0 to 0.3 eV": 0.26, "0 to 1.5 eV": 0.45}, "shares_at_the_fermi_level_percent": {"Sc 3d": 51, "Hf 5d": 24, "P 3p": 18, "the rest": 7}, "states_at_the_fermi_level_per_eV_per_atom_of_its_element": {"Sc 3d": 0.27, "Hf 5d": 0.38, "P 3p": 0.073}}, "structure": {"cell": {"a": 7.486, "b": 10.569, "c": 3.736}, "sites": [["Sc", "2a", 0, 0, 0], ["Sc", "4f", 0.25, 0.25, 0.5], ["Hf", "2b", 0.5, 0, 0], ["P", "4h", 0.2524, 0, 0.5], ["P", "4i", 0, 0.2514, 0]], "relaxed_in": "r²SCAN", "starting_structure": "a calculated one from the Alexandria database"}, "ground_state": {"method": "r²SCAN", "program": "our DFT code", "energy_above_hull_meV_per_atom": 0, "magnetic_order": "none"}, "notes_on_the_results": {"notes": ["Part of Sc 3d lies far down, among the s bands, which pull its lower mark down to −8.2 eV, and can pull its centre too, which comes out at −3.20 eV, so neither is given as a value.", "Part of Hf 5d lies far down, among the s bands, which pull its lower mark down to −9.7 eV, and can pull its centre too, which comes out at −3.99 eV, so neither is given as a value.", "Within 1.5 eV of the Fermi level the density of states, per eV and atom and averaged over about 0.1 eV, is highest (0.78) at the upper end of that range. Within 1.5 eV of the Fermi level it is lowest (0.099) at −0.95 eV."]}, "run_times": {"this_property": ["Our DFT code, r²SCAN single point with density of states (8 atoms, 360 k-points, 2,178-point k-mesh for the density of states): 18 s on 16 vCPUs (AMD EPYC)."]}}